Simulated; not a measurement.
{"fragment": "Mo(cyclo[CCHCHCHCH])(CO)2(NO)", "formula": "MoC7H4NO3", "face": "Mo(321)", "about": "Part of a network of reactions for the thermal atomic layer deposition of Mo on itself. The slab was cut from the crystal at rev-vdW-DF2's lattice (a = 3.149 Å), and is 8.2 Å thick, with its lowest 45% of atoms held. It has narrow (110) terraces, between close-packed steps. In rev-vdW-DF2's tests of this slab with Cl, CO and an adatom, a finer k-mesh than the energies' moved an energy of adsorption by up to 0.02 eV (0.9%), a wider cell (where the site was the same) by 0.010 eV (0.5%), and more held layers by 0.007 eV (0.4%), where the percentages are of those energies' mean size.", "method": "Plane-wave PAW DFT. rev-vdW-DF2 made the structures and vibrations, from starts that learned potentials proposed, and r²SCAN+rVV10, optB88-vdW and RPBE are single points on those structures. optB88-vdW is close kin to rev-vdW-DF2, so their agreement shows little, and RPBE has no dispersion, so it binds large fragments too weakly. A star marks what is adsorbed. Each fragment is alone in its cell on a clean face, where a film that grows is crowded and rough. Energies are electronic, with no zero-point energy unless they say so. The slab is Mo99, with its lowest 45 atoms held, in a cell of 1.67 nm² by 25 Å, with a dipole correction. Its k-mesh is 2×2 shifted for structures and 2×2 shifted for energies, which are extrapolated from a Gaussian smearing of 0.2 eV. Each energy had a search for lower electronic states. rev-vdW-DF2's also tested for a magnet, and the other methods have spin only where it found one. Free molecules and solids were relaxed in rev-vdW-DF2 too, in cells and meshes of their own, and each method has one cutoff for them and the slab. Atoms count as bonded within 1.22 times the sum of their covalent radii plus 0.1 Å, and hollows of different stacking aren't told apart. Wavenumbers are with the slab held still, so by the reduced mass the stretch of a bond to one of its atoms is too low, by up to about half where that atom is much the lighter.", "search": "The learned potential PET-MAD relaxed 112 starts, which were made by docking it at random sites. It then tried 96 changes to the lowest. Another learned potential relaxed 144 more starts. DFT relaxed 3 of the proposed structures. Its state came from none of those searches' starts, but from a second search or a saddle's descent.", "known_errors": ["Against 9 binding energies of H, O and small molecules on Ru, Rh and Ir, derived from measurements, the mean absolute error was 0.33 eV (29% of the mean size) in rev-vdW-DF2, 0.49 (43%) in r²SCAN+rVV10, 0.33 (29%) in optB88-vdW and 0.29 (25%) in RPBE. In rev-vdW-DF2, all of them were too strong. RPBE's error is mostly that of NH₃ and two alkanes, which it binds too weakly or not at all. In rev-vdW-DF2, 7 differences between them of over 0.2 eV (0.61 on average) were 25% off, and 100% had the right sign. So rev-vdW-DF2 missed our pass mark (0.2 eV and 25%, with differences under 50% off and 85% right in sign). Trends between faces are barely tested. No measured case had a halogen, a precursor or a large ligand, or was on Mo or a compound.", "In all 26 whole reactions that were checked against tabulated enthalpies (of metal halides, carbonyls and RuO₄), all four methods put the way from the gaseous precursor to the film too far uphill, by a mean 1.6 to 1.9 eV a molecule (47% to 57% of the mean size). Their spread doesn't show this error, and how it's shared among the steps is unknown.", "A random 75 early fragments were searched again, about three times as hard and from another seed. In rev-vdW-DF2 that found a state over 0.1 eV lower (3% of a mean formation energy) in 6 of them, by at most 0.8 eV. The larger ones among them had had about 50 to 65 starts on PET-MAD, where later ones have 112."], "first_starts_that_became_something_else_on_PET-MAD": {"Mo(cyclo[CCHCHCHCH])N(CO)2* + O*": 39, "Mo(cyclo[C(CO)CHCHCHCH])N(CO)* + O*": 5, "Mo(cyclo[CCHCHCHCH])(CO)(NO)* + CO*": 5, "Mo(cyclo[C(CO)CHCHCHCH])(CO)(NO)*": 4, "others": 13}, "formation_energy_eV": {"reaction": "Mo(solid) + 7 CH4(g) + 3 H2O(g) + NH3(g) → Mo(cyclo[CCHCHCHCH])(CO)2(NO)* + 16.5 H2(g)", "rev-vdW-DF2": 5.68, "r²SCAN+rVV10": 6.57, "optB88-vdW": 5.72, "RPBE": 9.51, "range": "3.83 eV, 56% of their mean size (0.89 eV without RPBE)", "signs": "agree"}, "in_rev-vdW-DF2": {"bonded": "Mo to 6 Mo; C to 2 Mo (×3); C to 1 Mo (×2); C to 3 Mo; O to 1 Mo (×3); C to 4 Mo; N to 2 Mo", "bonds_to_the_slab_Å": {"Mo1–Mo(s)": [2.6, 2.79, 2.9, 2.96, 3.01, 3.12], "C2–Mo(s)": [2.49, 2.49], "C3–Mo(s)": [2.37, 2.45], "C5–Mo(s)": [2.35, 2.47], "C7–Mo(s)": [2.26], "C9–Mo(s)": [2.43], "C11–Mo(s)": [2.32, 2.36, 2.63], "O12–Mo(s)": [2.16], "C13–Mo(s)": [2.11, 2.16, 2.49, 2.54], "O14–Mo(s)": [2.42], "N15–Mo(s)": [2.0, 2.19], "O16–Mo(s)": [2.04]}, "own_bonds_Å": {"Mo1–C2": 2.14, "C2–C3": 1.51, "C3–C5": 1.5, "C5–C7": 1.45, "C2–C9": 1.47, "C7–C9": 1.43, "Mo1–C11": 2.06, "C11–O12": 1.29, "Mo1–C13": 2.42, "Mo1–O14": 2.18, "C13–O14": 1.32, "Mo1–N15": 2.11, "N15–O16": 1.37}, "bader_charge_e": -3.59, "bader_charges_e": {"Mo1": 1.15, "C2": -0.49, "C3": -0.28, "C5": -0.28, "C7": -0.17, "C9": -0.19, "C11": 0.02, "O12": -1.12, "C13": -0.15, "O14": -1.09, "N15": -0.65, "O16": -0.58}, "work_function_eV": {"clean": 4.46, "with_it": 4.54}, "d_band_centre_of_the_bonded_atoms_when_clean_eV": -0.19, "largest_move_of_a_slab_atom_Å": 0.23, "wavenumbers_cm-1": "118 132 145 166 174 206 228 246 252 255 280 291 299 319 326 342 359 375 382 398 416 435 470 528 554 562 702 729 767 785 833 853 914 939 961 1002 1035 1083 1158 1180 1233 1247 1309 1325 2995 3025 3055 3108", "poses_and_their_eV_above_it_on_the_structures_mesh": [["Mo to 6 Mo; C to 2 Mo (×3); C to 1 Mo (×2); C to 3 Mo; O to 1 Mo (×3); C to 4 Mo; N to 2 Mo", 0.0], ["Mo to 5 Mo; C to 2 Mo (×2); C to 4 Mo; O to 3 Mo; N to 2 Mo; O to 2 Mo", 0.9], ["Mo to 5 Mo; C to 1 Mo (×2); C to 3 Mo; O to 2 Mo (×2); C to 4 Mo; O to 3 Mo; N to 3 Mo", 0.93]], "structure_Å": "Mo1 0.00 0.00 0.91; C2 -1.23 1.67 1.43; C3 -2.73 1.59 1.62; H4 -3.12 0.73 2.17; C5 -3.15 2.97 2.00; H6 -4.08 3.19 2.55; C7 -1.97 3.77 2.26; H8 -1.96 4.72 2.80; C9 -0.83 3.02 1.85; H10 0.20 3.28 2.11; C11 1.53 1.38 0.74; O12 2.27 2.30 1.24; C13 -2.08 -1.03 0.24; O14 -1.66 -1.31 1.46; N15 0.99 -1.75 1.55; O16 0.48 -2.92 2.06; Mo(s) 1.98 0.62 -1.41; Mo(s) -0.38 -0.73 -1.55; Mo(s) -2.42 0.92 -0.63; Mo(s) -0.11 2.27 -0.71; Mo(s) -0.31 -2.85 0.18; Mo(s) 2.33 -1.51 0.09; Mo(s) -4.42 2.48 0.08; Mo(s) -2.09 3.99 0.01; Mo(s) 2.38 3.51 -0.54; Mo(s) -2.73 -2.09 -1.47"}, "notes_on_the_results": {"doubts": ["It has a ring that lies on the slab, and holds its Mo by only one carbon, so it's well on the way to splitting."]}, "run_times": ["a search for a fragment's poses with the learned potential PET-MAD (115 atoms): 1,474 s on 16 vCPUs (Intel Xeon).", "relaxations with a learned potential, and not DFT (115 atoms): 46 s on one shared H100.", "rev-vdW-DF2 relaxation of a slab, 4 runs (99 to 115 atoms): 82 to 542 s each on 16 vCPUs (AMD EPYC, Intel Xeon).", "rev-vdW-DF2 single point on a slab, with a search for lower electronic states, 3 runs (99 to 115 atoms): 57 to 800 s each on 16 vCPUs (AMD EPYC).", "r²SCAN+rVV10 single point on a slab, with a search for lower electronic states, 2 runs (99 to 115 atoms): 197 to 412 s each on 16 vCPUs (AMD EPYC, Intel Xeon).", "optB88-vdW single point on a slab, with a search for lower electronic states, 2 runs (99 to 115 atoms): 85 to 90 s each on 16 vCPUs (AMD EPYC).", "RPBE single point on a slab, with a search for lower electronic states, 2 runs (99 to 115 atoms): 51 to 74 s each on 16 vCPUs (AMD EPYC).", "rev-vdW-DF2 force constants of an adsorbate by finite differences in the DFT code, 3 runs (115 atoms): 1,281 to 3,835 s each on 16 vCPUs (AMD EPYC, Intel Xeon)."]}